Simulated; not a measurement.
{"formula": "SrHfNi10", "space_group": "Pmmm", "property": "electric field gradients and quadrupole couplings", "method": {"name": "r²SCAN", "program": "our DFT code", "known_error": "In our tests on 74 crystals, none a known magnet or with a U, 83 quadrupole couplings lay typically 10% from the measured ones, but small ones can be far off, and in four salts with nearly degenerate d orbitals Fe's Mössbauer splittings were mostly 1.6 to 3 times too large."}, "notes": ["The gradients are for atoms at rest. Vzz is the tensor's principal value of largest size. A coupling is the size of eQVzz/h, for the isotope's tabulated quadrupole moment Q (Stone, IAEA, INDC(NDS)-0833, 2021). A site's number counts its element's sites in the structure's order.", "Spin–orbit coupling is left out, which can move the gradients at and beside Hf. In our tests it moved some heavy elements' by next to nothing, and Bi's in Bi₂Se₃ by over half.", "The gradients are those of the magnetic state, whose order, uneven filling of the orbitals or slight distortion can give a site a gradient or an asymmetry that the structure's symmetry forbids. Where it makes a site's atoms differ, the largest is given. An NQR line leaves out the hyperfine field of that order, which would split it.", "The remaining notes are on the crystal's structure and ground state.", "r²SCAN can give a metal moments that are too large, or that the real one lacks, and can choose the wrong order."], "caution": "Some of these results are doubtful; see the notes after them.", "values": {"sites": {"Sr": {"Vzz_1e21_V_per_m2": 5.07, "asymmetry": 0.22, "isotope": "87Sr", "quadrupole_coupling_size_MHz": 37.4, "highest_NQR_line_MHz": 6.2}, "Hf": {"Vzz_1e21_V_per_m2": 24.2, "asymmetry": 0.23, "Vzz_axis": "along a", "isotope": "177Hf", "quadrupole_coupling_size_MHz": 1969, "highest_NQR_line_MHz": 420}, "Ni1": {"Vzz_1e21_V_per_m2": 1.07, "asymmetry": 0.99, "isotope": "61Ni", "quadrupole_coupling_size_MHz": 4.18, "highest_NQR_line_MHz": 2.4}, "Ni2": {"Vzz_1e21_V_per_m2": -1.63, "asymmetry": 0.47, "isotope": "61Ni", "quadrupole_coupling_size_MHz": 6.39, "highest_NQR_line_MHz": 3.31}, "Ni3": {"Vzz_1e21_V_per_m2": 1.32, "asymmetry": 0.34, "isotope": "61Ni", "quadrupole_coupling_size_MHz": 5.18, "highest_NQR_line_MHz": 2.64}, "Ni4": {"Vzz_1e21_V_per_m2": 0.69, "asymmetry": 0.76, "isotope": "61Ni", "quadrupole_coupling_size_MHz": 2.7, "highest_NQR_line_MHz": 1.48}, "Ni5": {"Vzz_1e21_V_per_m2": -1.15, "asymmetry": 0.96, "isotope": "61Ni", "quadrupole_coupling_size_MHz": 4.49, "highest_NQR_line_MHz": 2.57}}}, "structure": {"cell": {"a": 3.91, "b": 4.828, "c": 8.418}, "sites": [["Sr", "1a", 0, 0, 0], ["Hf", "1g", 0, 0.5, 0.5], ["Ni", "1d", 0.5, 0, 0.5], ["Ni", "1f", 0.5, 0.5, 0], ["Ni", "2q", 0, 0, 0.3453], ["Ni", "2r", 0, 0.5, 0.1863], ["Ni", "4v", 0.5, 0.2588, 0.2653]], "relaxed_in": "r²SCAN", "starting_structure": "a calculated one from the Alexandria database"}, "ground_state": {"method": "r²SCAN", "program": "our DFT code", "energy_above_hull_meV_per_atom": 57, "magnetic_order": "ferromagnetic"}, "notes_on_the_results": {"notes": ["The gradient at Ni1, Ni2, Ni3, Ni4 and Ni5 is less sure than the known error says. In our repeats of gradients over 0.3 × 10²¹ V/m² that passed our other checks, our DFT code's and VASP's sizes differed by over a quarter at 17 of 48 sites of Ni and 12 of 44 of Ir, against 4% of all others.", "At Sr, Ni1, Ni2, Ni3, Ni4 and Ni5, a coarser mesh of k-points may change the gradient by up to a quarter, or by 0.04 × 10²¹ V/m² where it is small.", "Where the asymmetry is near 1, Vzz's sign and axis say little."]}, "run_times": {"this_property": ["Our DFT code, r²SCAN single point with electric field gradients, 2 runs (12 atoms, spin-polarised): 44 s (550 k-points) and 52 s (1,120 k-points) on 16 vCPUs (AMD EPYC)."]}}